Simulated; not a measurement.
{"formula": "CsK2TcO4", "space_group": "I-42m", "property": "refractive index and optical absorption", "method": {"name": "r²SCAN by independent particles, moved to HSE06's gap, without excitons, local fields, phonons or spin–orbit coupling", "program": "dft", "known_error": "We have no test on magnets, and in our tests on 54 other crystals with direct gaps over 1.2 eV, it missed the refractive index measured below the gap by 3% on average."}, "notes": ["In a magnet one shift for all transitions is crude, and those within an ion's own shell, which colour many such crystals, are missing.", "The onsets share the error of HSE06's gap. In our one test on a magnet of a 4d or 5d metal HSE06's gap was about 2 eV wider than the measured one, and in 44 magnetic insulators of 3d metals it missed by 0.7 eV on average.", "The remaining notes are on the crystal's structure and ground state.", "r²SCAN can choose the wrong magnetic order, or give one to a crystal that really has none."], "caution": "Some of these results are doubtful; see the notes after them.", "values": {"refractive_index_at_long_wavelengths": 1.77, "electronic_permittivity": 3.13, "refractive_index_at_589_nm": 1.82, "refractive_index_at_589_nm_by_polarisation": {"across c": 1.84, "along c": 1.79}, "birefringence_at_long_wavelengths": 0.041, "birefringence_at_589_nm": 0.058, "abbe_number": null, "onset_of_direct_absorption_at_1_per_μm_eV": 2.9, "onset_above_band_gap_eV": 0.3, "onset_of_direct_absorption_at_10_per_μm_eV": 3.06, "direct_absorption_at_589_nm_per_μm": 0, "efficiency_of_an_ideal_solar_cell_0.5_μm_thick_by_direct_absorption_percent": 6.0}, "structure": {"cell": {"a": 6.54, "c": 7.87}, "sites": [["Cs", "2a", 0, 0, 0], ["K", "4d", 0, 0.5, 0.25], ["Tc", "2b", 0, 0, 0.5], ["O", "8i", 0.1659, 0.1659, 0.3722]], "relaxed_in": "r²SCAN", "starting_structure": "a calculated one from the Alexandria database"}, "ground_state": {"method": "r²SCAN", "program": "dft", "energy_above_hull_meV_per_atom": 0, "magnetic_order": "antiferromagnetic"}, "notes_on_the_results": {"notes": ["Every transition is moved up by 1.19 eV, which makes the least direct gap 2.61 eV, as in HSE06. That is also its band gap.", "The transition across r²SCAN's least direct gap is forbidden or nearly so: its Kane energy 2|p|²/m is under 0.01 eV. No transition at that point up to 3.0 eV higher has a mean Kane energy of 1 eV.", "Some polarisation reaches 1 per μm at 2.82 eV, and at 2.96 eV all of them do, a spread of 0.14 eV. By axis, it is first reached at 2.83 eV across c and 2.96 eV along c. In between, the strongest absorption falls back to 1.1 per μm, at 2.89 eV.", "Up to 10 eV, the mean ε₂, smoothed by 0.1 eV, has 6 peaks, of which the lowest in energy and the most prominent are 1.0 at 3.1 eV, 2.8 at 6.2 eV, 3.7 at 8.0 eV and 4.3 at 9.4 eV.", "The mean index rises by 0.0619 from 656 to 486 nm, for an Abbe number of 13.3, which doesn't count, since the crystal absorbs at or near those wavelengths.", "Sunlight (AM1.5G) offers 4.9 mA/cm² above the band gap of 2.61 eV, of which a film 500 nm thick on a mirror, with no reflection at its front, absorbs 2.8. With only the radiative loss of a perfect absorber with that gap, a film's efficiency would be 6.0%.", "The order of its spins splits polarisations that the given structure makes alike, so the spread of the onsets is unsure, and the birefringence may owe something to that order.", "The remaining notes are on the crystal's structure and ground state.", "Without a U, the gap in r²SCAN of a compound with moments on an open d shell can be several times too narrow."]}, "run_times": {"this_property": ["HSE06 single point (16 atoms, 32 k-points, spin-polarised): 24 s on 16 vCPUs (Intel Xeon).", "r²SCAN single point with independent-particle optics (16 atoms, 108 k-points, 140 bands, k·p interpolation between the k-points, spin-polarised): 58 s on 16 vCPUs (Intel Xeon).", "r²SCAN single point with independent-particle optics (16 atoms, 108 k-points, 1 k-point for the optics, 33 empty bands, spin-polarised): 48 s on 16 vCPUs (Intel Xeon).", "Together these used 35 vCPU-minutes."]}}